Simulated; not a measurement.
{"material": "P6₃/mmc PtSn(10-10) on Pm-3m LaZn(100)", "family": "joints between two conductors", "design": {"substrate": "LaZn", "film": "PtSn", "fit": 1}, "method": "One abrupt interface between two stoichiometric slabs in vacuum, at 0 K, with the film strained to the substrate. Indices are on the axes of each space group's standard setting. Each crystal was relaxed beforehand in r²SCAN+rVV10 in VASP. The learned potential PET-MAD ranked its faces and endings, and with D3 chose the arrangement, and but for magnetic metals and some other magnets set the film's thinning and inner displacements and each slab's far face, which DFT holds as they are. r²SCAN+rVV10 in our DFT code (PAW, 480 eV, dipole correction) relaxed up to 6 Å on each side of the interface, and the same atoms of each slab alone, for up to three pairs of endings. The values are those of the pair with the highest work of separation less the cost of its two cuts, which is the potential's less what the bare slabs gain in DFT.", "check_against_measurements": {"summary": "The works were compared with published values for 30 pairs. The 6 pairs of solid elements, whose values rest on estimated surface energies, were 0.27 J/m² off (root mean square), but the 24 of a metal on a carbide, nitride or boride, mostly measured as liquid drops and then raised by 28% (the median by which the solid metals' calculated surface energies exceed their liquids' measured surface tensions), were 1.3 J/m² too high on average, and their differences hardly beat predicting none (1.15 against 1.26 J/m²). The work functions of 41 faces, nearly all of elements, were 0.31 eV off, and 0.11 eV too low on average. Works between other compounds, and the distance, are unchecked. About a fifth of the library was added after this comparison: most of its magnets, ordered alloys and semimetals, every crystal of over 24 atoms, and those with Pr, Nd or a noble gas.", "properties": {"work of separation": {"bar": "missed, with an error in a change of 1.18 J/m², against a bar of 0.45 and 1.44 for predicting no change", "least_change_taken_as_resolved": "1.45 J/m²"}, "contact potential": {"bar": "missed, with an error in a change of 0.41 eV, against a bar of 0.30 and 0.82 for predicting no change", "least_change_taken_as_resolved": "0.45 eV"}}}, "warnings": ["Nothing tests how far the two crystals would react in time, or whether this interface could be grown. Other faces, endings or oxygen contents can give very different values."], "caution": "Some of these results are doubtful; see the notes after them.", "substrate": {"formula": "LaZn", "space_group": "Pm-3m", "lattice_lengths_A": [3.736, 3.736, 3.736], "face": "(100)", "cells_in_the_ending": 1, "outer_planes_before_relaxing": "La, Zn at 1.9 Å", "on_the_relaxed_bare_face": "each element's outermost atom lies at a depth of 0.0 Å for La and 1.6 Å for Zn", "bare_work_function_eV": 2.94}, "film": {"formula": "PtSn", "space_group": "P6_3/mmc", "lattice_lengths_A": [4.128, 4.128, 5.466], "face": "(10-10)", "cells_in_the_ending": 1, "outer_planes_before_relaxing": "Sn, Pt₂ at 1.2 Å, Sn at 2.4 Å", "on_the_relaxed_bare_face": "each element's outermost atom lies at a depth of 0.0 Å for Sn and 1.3 Å for Pt", "note": "The lattice lengths are the unstrained crystal's, and the bare levels the strained film's.", "bare_work_function_eV": 4.6}, "fit": "4 cells of PtSn(10-10) on 6 of LaZn(100), with [0001] along [011], in 83.8 Å² and 112 atoms; the film is strained by −3.3% and −4.0% in the plane and +4.5% along its normal", "values": {"work_of_separation_J_per_m2": 2.44, "shortest_distance_across_A": 2.98, "contact_potential_eV": 1.66}, "standard_errors": {"work_of_separation_J_per_m2": 0.01, "contact_potential_eV": 0.62, "shortest_distance_across_A": 0.19}, "definitions": {"work_of_separation_J_per_m2": "The energy to part the interface into two relaxed slabs, with the film still strained.", "shortest_distance_across_A": "The shortest distance between an atom of the substrate and one of the film.", "contact_potential_eV": "The film's work function less the substrate's, on the bare faces that join.", "standard_errors": "Rough allowances for tied endings, a field in a slab, charge in r²SCAN's bands or a semimetal's gap on the k-mesh. They aren't statistical, and leave out the method's own error."}, "search": ["the learned potential PET-MAD, with D3's dispersion, relaxed 32 placings of 2 pairs of endings, and has a work of separation of 2.58 J/m² for this one", "LaZn ends, before relaxing and in one cell of its face, in La, Zn at 1.9 Å", "PtSn ends, before relaxing and in one cell of its face, in Sn, Pt₂ at 1.2 Å, Sn at 2.4 Å"], "other_endings": ["in the same DFT with LaZn ending in Zn, La at 1.9 Å, which ranks 0.00 J/m² behind: contact potential +0.43 eV and work of separation 2.42 J/m², with a bare work function of 4.17 eV for LaZn and Pt–Zn nearest across (its joined cell's furthest atom, of Zn, moved 1.11 Å; less sure, for a slab that may have changed form)", "another pair of endings ties with the first, in this ranking or in the potential's alone, so its values could have come first"], "bonding": "shortest distance across 2.98 Å (Sn–La, the film's atom first); contacts within 1.17 times their covalent radii and 0.7 Å of both atoms' shortest: Sn–La 17.9 per nm² at 2.98–3.80 Å, Pt–La 17.9 per nm² at 3.34–3.67 Å", "structure": {"cell_A": [[3.736, 3.736, 0.0], [-11.209, 11.209, 0.0], [0.0, 0.0, 43.2]], "symbols": "Zn La Zn La Zn La Zn La Zn La Zn La Zn La Zn La Zn La Zn La Zn La Zn La Zn La Zn La Zn La Zn La Zn La Zn La Zn La Zn La Zn La Zn La Zn La Zn La Sn Pt Pt Sn Sn Pt Pt Sn Sn Pt Pt Sn Sn Pt Pt Sn Sn Pt Pt Sn Sn Pt Pt Sn Sn Pt Pt Sn Sn Pt Pt Sn Sn Pt Pt Sn Sn Pt Pt Sn Sn Pt Pt Sn Sn Pt Pt Sn Sn Pt Pt Sn Sn Pt Pt Sn Sn Pt Pt Sn Sn Pt Pt Sn", "substrate_atoms": 48, "positions_from_the_learned_potential_A": [[-5.6, 9.33, 7.54], [-3.73, 11.2, 9.2], [-5.6, 9.34, 11.06], [-7.47, 7.47, 12.93], [-5.6, 9.34, 14.8], [-3.84, 11.31, 16.43], [-5.59, 9.32, 18.31], [-3.41, 10.87, 19.93], [-5.6, 13.07, 7.54], [-7.47, 11.2, 9.2], [-9.33, 9.34, 11.06], [-7.47, 11.21, 12.93], [-5.6, 13.08, 14.8], [-7.58, 11.31, 16.85], [-5.53, 13.0, 18.62], [-7.08, 10.81, 20.71], [-1.86, 5.6, 7.54], [0.0, 7.47, 9.2], [-1.86, 5.61, 11.06], [-3.74, 3.74, 12.93], [-1.87, 5.6, 14.8], [0.1, 7.37, 16.42], [-1.89, 5.62, 18.31], [-0.34, 7.81, 19.93], [-1.86, 9.33, 7.54], [-3.73, 7.47, 9.2], [-5.6, 5.61, 11.06], [-3.74, 7.47, 12.93], [-1.87, 9.34, 14.8], [-3.74, 7.47, 16.62], [-1.87, 9.34, 17.94], [-3.75, 7.47, 20.71], [-9.33, 13.07, 7.54], [-7.47, 14.94, 9.2], [-9.33, 13.08, 11.06], [0.0, 0.0, 12.93], [1.87, 1.87, 14.8], [3.73, 3.74, 16.62], [1.87, 1.87, 18.73], [-0.01, 0.02, 20.33], [1.87, 5.6, 7.54], [0.0, 3.73, 9.2], [-1.86, 1.87, 11.06], [-0.0, 3.74, 12.93], [1.87, 5.6, 14.8], [0.1, 3.64, 16.85], [1.78, 5.69, 18.61], [-0.4, 4.14, 20.7], [0.46, 3.26, 35.66], [-1.89, 3.72, 34.38], [0.01, 5.61, 34.39], [-0.47, 7.93, 33.1], [-0.94, 4.66, 32.03], [-0.47, 2.33, 30.72], [1.4, 4.2, 30.72], [0.93, 6.53, 29.4], [0.46, 3.26, 28.32], [-1.87, 3.74, 26.97], [-0.01, 5.6, 26.97], [-0.46, 7.92, 25.59], [-0.82, 4.55, 24.54], [-0.26, 2.1, 23.33], [1.63, 3.99, 23.34], [1.14, 6.34, 22.27], [-2.34, 6.06, 35.66], [-4.69, 6.52, 34.38], [-2.8, 8.41, 34.39], [-3.28, 10.74, 33.1], [-3.74, 7.47, 32.03], [-3.27, 5.13, 30.72], [-1.41, 7.0, 30.72], [-1.87, 9.34, 29.4], [-2.34, 6.07, 28.32], [-4.68, 6.53, 26.94], [-2.81, 8.4, 26.93], [-3.29, 10.75, 25.59], [-3.74, 7.46, 24.49], [-3.15, 5.06, 23.17], [-1.32, 6.87, 23.15], [-1.87, 9.33, 22.36], [-5.14, 8.86, 35.66], [-7.49, 9.32, 34.38], [-5.6, 11.21, 34.39], [-6.08, 13.54, 33.1], [-6.54, 10.27, 32.03], [-6.08, 7.94, 30.72], [-4.21, 9.8, 30.72], [-4.67, 12.14, 29.4], [-5.14, 8.87, 28.32], [-7.47, 9.33, 26.97], [-5.61, 11.2, 26.97], [-6.09, 13.55, 25.72], [-6.66, 10.38, 24.53], [-6.15, 8.05, 23.17], [-4.34, 9.88, 23.16], [-4.87, 12.34, 22.28], [-7.95, 11.67, 35.66], [0.92, 0.92, 34.38], [-8.4, 14.02, 34.39], [2.33, 5.13, 33.1], [-9.34, 13.07, 32.03], [-8.88, 10.74, 30.72], [-7.01, 12.6, 30.72], [-7.48, 14.94, 29.4], [-7.94, 11.67, 28.32], [-10.29, 12.13, 27.11], [-8.4, 14.02, 27.11], [2.35, 5.12, 25.72], [-9.35, 13.07, 24.89], [-9.12, 10.95, 23.32], [-7.22, 12.84, 23.33], [-9.34, 13.08, 21.69]], "relaxed_positions_A": [[-5.6, 9.33, 7.54], [-3.73, 11.2, 9.2], [-5.6, 9.34, 11.06], [-7.47, 7.47, 12.93], [-5.6, 9.34, 14.8], [-3.84, 11.31, 16.51], [-5.57, 9.3, 18.34], [-3.43, 10.9, 20.0], [-5.6, 13.07, 7.54], [-7.47, 11.2, 9.2], [-9.33, 9.34, 11.06], [-7.47, 11.21, 12.93], [-5.6, 13.08, 14.8], [-7.51, 11.25, 16.8], [-5.54, 13.01, 18.59], [-7.15, 10.88, 20.68], [-1.86, 5.6, 7.54], [0.0, 7.47, 9.2], [-1.86, 5.61, 11.06], [-3.74, 3.74, 12.93], [-1.87, 5.6, 14.8], [0.1, 7.37, 16.5], [-1.9, 5.63, 18.34], [-0.31, 7.78, 20.0], [-1.86, 9.33, 7.54], [-3.73, 7.47, 9.2], [-5.6, 5.61, 11.06], [-3.74, 7.47, 12.93], [-1.87, 9.34, 14.8], [-3.74, 7.47, 16.58], [-1.87, 9.34, 18.0], [-3.74, 7.47, 20.76], [-9.33, 13.07, 7.54], [-7.47, 14.94, 9.2], [-9.33, 13.08, 11.06], [0.0, 0.0, 12.93], [1.87, 1.87, 14.8], [3.74, 3.74, 16.69], [1.87, 1.86, 18.69], [-0.01, 0.01, 20.4], [1.87, 5.6, 7.54], [0.0, 3.73, 9.2], [-1.86, 1.87, 11.06], [0.0, 3.74, 12.93], [1.87, 5.6, 14.8], [0.04, 3.69, 16.8], [1.79, 5.68, 18.59], [-0.33, 4.06, 20.68], [0.46, 3.26, 35.74], [-1.89, 3.72, 34.46], [0.01, 5.61, 34.47], [-0.47, 7.93, 33.18], [-0.94, 4.67, 32.11], [-0.47, 2.33, 30.79], [1.4, 4.2, 30.79], [0.93, 6.53, 29.48], [0.46, 3.26, 28.39], [-1.88, 3.74, 27.04], [-0.02, 5.61, 27.04], [-0.46, 7.92, 25.65], [-0.82, 4.55, 24.59], [-0.27, 2.09, 23.39], [1.63, 4.0, 23.39], [1.12, 6.35, 22.33], [-2.34, 6.06, 35.74], [-4.69, 6.52, 34.46], [-2.8, 8.41, 34.47], [-3.28, 10.74, 33.18], [-3.74, 7.47, 32.11], [-3.27, 5.13, 30.79], [-1.41, 7.0, 30.79], [-1.87, 9.34, 29.48], [-2.34, 6.07, 28.39], [-4.68, 6.53, 27.01], [-2.8, 8.4, 27.0], [-3.29, 10.75, 25.65], [-3.74, 7.47, 24.56], [-3.15, 5.07, 23.22], [-1.34, 6.88, 23.22], [-1.87, 9.34, 22.41], [-5.14, 8.86, 35.74], [-7.49, 9.32, 34.46], [-5.6, 11.22, 34.47], [-6.08, 13.54, 33.18], [-6.54, 10.27, 32.11], [-6.08, 7.94, 30.79], [-4.21, 9.8, 30.79], [-4.67, 12.14, 29.48], [-5.14, 8.87, 28.39], [-7.46, 9.33, 27.04], [-5.6, 11.19, 27.04], [-6.08, 13.55, 25.79], [-6.66, 10.39, 24.59], [-6.14, 8.06, 23.22], [-4.33, 9.87, 23.22], [-4.86, 12.33, 22.33], [-7.95, 11.67, 35.74], [0.92, 0.92, 34.46], [-8.4, 14.02, 34.47], [2.33, 5.13, 33.18], [-9.34, 13.07, 32.11], [-8.88, 10.74, 30.79], [-7.01, 12.6, 30.79], [-7.48, 14.94, 29.48], [-7.94, 11.67, 28.39], [-10.29, 12.13, 27.18], [-8.4, 14.02, 27.18], [2.34, 5.13, 25.79], [-9.34, 13.07, 24.95], [-9.11, 10.94, 23.39], [-7.21, 12.83, 23.4], [-9.34, 13.08, 21.78]], "largest_force_eV_per_A": 0.025}, "notes_on_the_results": {"warnings": ["The joined cell has rearranged, moving an atom of Sn in PtSn by 2.6 Å, and another search could end elsewhere."]}, "run_times": ["structure search with the learned potential PET-MAD and D3 (112 atoms): 245 s on 16 vCPUs (AMD EPYC).", "r²SCAN+rVV10 relaxation of a slab in our DFT code, 2 runs (64 to 112 atoms): 132 to 578 s each on 16 vCPUs (AMD EPYC).", "r²SCAN+rVV10 single point of a slab in our DFT code, 2 runs (64 to 112 atoms): 98 to 197 s each on 16 vCPUs (AMD EPYC).", "r²SCAN+rVV10 relaxation of a slab in our DFT code, 3 runs (48 to 112 atoms): 314 to 3,239 s each on 16 vCPUs (AMD EPYC, Intel Xeon).", "r²SCAN+rVV10 single point of a slab in our DFT code, 3 runs (48 to 112 atoms): 129 to 1,068 s each on 16 vCPUs (AMD EPYC, Intel Xeon)."]}